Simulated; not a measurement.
{"formula": "C10H23NOZn", "space_group": "P-1", "property": "effective masses", "method": {"name": "r²SCAN+rVV10 without spin–orbit coupling or phonons, as the bare bands' conductivity masses, averaged over each edge's carriers at 300 K", "program": "The DFT code and BoltzTraP2 26.3.1"}, "notes": ["A carrier's mass is the harmonic mean over directions.", "The distance to the next band is the least at one k-point, among the states within 0.1 eV of the edge.", "A density-of-states mass gives the effective density of states at 300 K, and can lie under the conductivity mass where a band isn't parabolic.", "Values are capped at 50 mₑ. A heavier mass is only rough, and the interpolation's noise can make it far too light.", "The remaining notes are on the crystal's structure and ground state.", "In a crystal of molecules, the gap in r²SCAN+rVV10 was typically 35 to 45% narrower than by G₀W₀ in our tests."], "caution": "Some of these results are doubtful; see the notes after them.", "structure": {"cell": {"a": 8.625, "b": 8.487, "c": 9.378, "alpha": 70.04, "beta": 76.15, "gamma": 62.57}, "sites": [["N", "2i", 0.253, 0.1399, 0.2236], ["H", "2i", 0.0185, 0.171, 0.3768], ["H", "2i", 0.0421, 0.3933, 0.1333], ["H", "2i", 0.0977, -0.0079, 0.286], ["H", "2i", 0.0999, 0.3394, 0.4388], ["H", "2i", 0.1036, 0.212, 0.0479], ["H", "2i", 0.1428, 0.4972, 0.2714], ["H", "2i", 0.1239, 0.881, 0.0259], ["H", "2i", 0.209, -0.0352, 0.4345], ["H", "2i", 0.1273, 0.112, 0.7798], ["H", "2i", 0.2376, 0.3297, 0.0065], ["H", "2i", 0.2714, 0.4031, 0.425], ["H", "2i", 0.2113, 0.7015, 0.9345], ["H", "2i", 0.2231, 0.9446, 0.6748], ["H", "2i", 0.2, 0.4195, 0.7089], ["H", "2i", 0.3172, 0.6832, 0.084], ["H", "2i", 0.3234, 0.092, 0.6603], ["H", "2i", 0.4024, 0.0963, 0.3869], ["H", "2i", 0.2758, 0.5319, 0.7837], ["H", "2i", 0.4219, 0.6099, 0.3447], ["H", "2i", 0.2659, 0.5929, 0.586], ["H", "2i", 0.4123, 0.377, 0.0803], ["H", "2i", 0.4938, 0.7118, 0.4317], ["H", "2i", 0.5094, 0.3446, 0.2372], ["Zn", "2i", 0.4575, 0.8958, 0.1557], ["C", "2i", 0.1374, 0.0641, 0.3373], ["C", "2i", 0.1529, 0.2781, 0.0963], ["C", "2i", 0.2037, 0.3721, 0.3608], ["C", "2i", 0.2453, 0.7783, 0.9855], ["C", "2i", 0.2514, 1.0136, 0.7382], ["C", "2i", 0.3365, 0.2131, 0.2931], ["C", "2i", 0.2977, 0.4755, 0.6881], ["C", "2i", 0.3555, 0.8746, 0.8728], ["C", "2i", 0.4737, 0.2731, 0.1815], ["C", "2i", 0.5149, 0.6713, 0.3266], ["O", "2i", 0.3903, 0.9709, 0.9484]], "relaxed_in": "r²SCAN+rVV10", "starting_structure": "a measured one from the Crystallography Open Database"}, "values": {"electron_mass_mₑ": 1.2, "electron_masses_by_direction_mₑ": {"at 19° from [101]": 0.7, "at 22° from [01−1]": 1.2, "at 17° from the normal to the bc plane": 4.2}, "electron_density_of_states_mass_mₑ": 1.6, "effective_density_of_conduction_states_at_300_K_per_cm3": 4.9e+19, "conduction_bottom_at": "Γ", "distance_to_the_next_conduction_band_eV": 0.35, "hole_mass_mₑ": 9.8, "hole_masses_by_direction_mₑ": {"at 6° from [01−1]": 3.8, "at 18° from [1−1−1]": 30, "at 13° from a": "over 50"}, "hole_density_of_states_mass_mₑ": 8.6, "effective_density_of_valence_states_at_300_K_per_cm3": 6.3e+20, "valence_top_at": "Γ", "distance_to_the_next_valence_band_eV": 0.38}, "ground_state": {"method": "r²SCAN+rVV10", "program": "dft", "energy_above_hull_meV_per_atom": 102, "magnetic_order": "none"}, "notes_on_the_results": {"notes": ["Holes, whose edge lies at Γ: 3.83 mₑ at 6° from [01−1], 29.7 at 18° from [1−1−1] and 80 at 13° from a, with a harmonic mean of 9.77. Their density-of-states mass, with all bands and valleys, is 8.57 mₑ. At the edge's own wavevector, the next band lies 0.50 eV lower. Among the states within 0.1 eV of the edge, that vertical distance falls to about 0.38 eV.", "The remaining notes are on the crystal's structure and ground state.", "The crystal's relaxation moved far from the starting structure.", "Its volume ends 7% smaller than in the measured structure from which it began. The calculation leaves out thermal and zero-point expansion."], "on_the_method": {"known_error": "We have no test on crystals of molecules or on bands as narrow as its holes', whose masses depend strongly on the functional, and whose real carriers often hop as small polarons."}}, "run_times": {"this_property": ["r²SCAN+rVV10 single point with band energies, 5 runs (72 atoms, 18 k-points): from 17 s (bands at 51 k-points) to 44 s (bands at 286 k-points) on 16 vCPUs (AMD EPYC), summing to 3.0 min.", "BoltzTraP2, band interpolation and Boltzmann transport (72 atoms, 4 bands, 570 irreducible k-points): 5 s on 4 vCPUs (AMD EPYC).", "Together these used 48 vCPU-minutes."]}}